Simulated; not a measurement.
{"formula": "Li4PaU3S8", "space_group": "R-3m", "property": "magnetic ground state among collinear orders", "method": {"name": "r²SCAN", "program": "dft", "known_error": "On compounds of Ce, Yb and the actinides in our tests, it told rightly whether a magnet has a net moment or is an antiferromagnet in 29 of 41, and gave moments to 30 of 43 that have no magnetic order. Its competing phases and elements may have used any of our builds. Put on one zero, their energies agreed within 0.13 meV per atom in nine of ten, but about one magnetic run in fifty ended in another state."}, "notes": ["The moments are spins alone, and a site's is that within a sphere whose radius is about 0.4 of its atom's shortest bond.", "The values with spin–orbit coupling rest on a further run, with no atom moved and the spins started along c. All the others leave it out. A small change in an actinide's spin doesn't show that the coupling matters little.", "Few compounds of Pa have been made, so a missing competing phase is likelier than usual.", "A partly filled 5f shell has several states in r²SCAN, and a calculation can end in one that is up to 0.1 eV per atom above the lowest, with another gap and another ranking of the magnetic orders.", "The moments on protactinium and uranium are the spins alone, without the orbital moment, which opposes the spin and is usually as large or larger. The real moments on protactinium and uranium, and their order, may be quite different, or they may vanish.", "r²SCAN puts the filled 5f levels of protactinium and uranium too high and the empty ones too low, which can close a gap.", "r²SCAN can give a metal moments that are too large, or that the real one lacks, and can choose the wrong order."], "caution": "Some of these results are doubtful; see the notes after them.", "structure": {"cell": {"a": 7.816, "c": 18.978}, "sites": [["Li", "3a", 0, 0, 0], ["Li", "9e", 0.5, 0, 0], ["Pa", "3b", 0, 0, 0.5], ["U", "9d", 0.5, 0, 0.5], ["S", "6c", 0, 0, 0.2533], ["S", "18h", 0.1648, 0.8352, 0.5864]], "relaxed_in": "r²SCAN", "starting_structure": "a calculated one from the Alexandria database"}, "values": {"magnetic_order": "antiferromagnetic", "kind_of_order_is_decided_in_this_method": true, "net_moment_μB_per_formula_unit": 0.0, "site_moments_μB": {"Pa": [1.1, -1.1], "U": [2.45, -2.45]}, "with_spin_orbit": {"sizes_of_spin_moments_μB": {"Pa": 1.03, "U": 2.31}}, "without_it_on_the_same_k_points": {"sizes_of_spin_moments_μB": {"Pa": 1.11, "U": 2.46}}, "list_of_orders": [{"order": "the ground state's order (spins opposed in none of the Pa–U pairs at 3.91 Å, none of the U–U pairs at 3.91 Å and all of the Pa–U pairs at 6.72 Å)", "energy_meV_per_magnetic_atom": -6.1}, {"order": "parallel spins", "energy_meV_per_magnetic_atom": 0}, {"order": "spins opposed in 1/3 of the Pa–U pairs at 3.91 Å, 1/3 of the U–U pairs at 3.91 Å and 5/6 of the Pa–U pairs at 6.72 Å", "energy_meV_per_magnetic_atom": 52}, {"order": "spins opposed in all of the Pa–U pairs at 3.91 Å, none of the U–U pairs at 3.91 Å and none of the Pa–U pairs at 6.72 Å (0.6 μB on Pa)", "energy_meV_per_magnetic_atom": 62}]}, "ground_state": {"method": "r²SCAN", "program": "dft", "energy_above_hull_meV_per_atom": 49}, "notes_on_the_results": {"notes": ["By their coarse meshes of k-points, the list's energies can be several meV off.", "Spins are parallel out to 3.91 Å, and opposed in all of the Pa–U pairs at 6.72 Å and in all of the U–U pairs at 6.72 Å. The spins form alternating (001) layers, 6.3 Å apart.", "This is the lowest state found from 11 collinear starts. The list's distances and energies, per Pa or U atom, are from rougher runs with fewer k-points, on the structure relaxed from parallel spins. With the full k-points, and relaxed only where that promised a gain, this state lies 4.7 meV per Pa or U atom below parallel spins. Relaxing this order promised next to no gain, so its structure is the one to which the parallel start relaxed. The list leaves out further states, from +53 up."]}}